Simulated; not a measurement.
{"fragment": "SiH2I", "formula": "SiH2I", "covered_by": "tmm*, 2 in the cell, or 2.1 a nm²", "abbreviations": {"tmm": "trimethylenemethane, C4H6"}, "face": "CsCl-type RuSi(110)", "about": "Part of a network of reactions for the thermal atomic layer deposition of RuSi on itself. The slab was cut from the crystal at rev-vdW-DF2's lattice (a = 2.931 Å), and is 6.3 Å thick, with its lowest 50% of atoms held and Ru and Si outermost. In rev-vdW-DF2 it had the lowest surface energy of 8 endings of 5 low-index faces that aren't polar, each in its smallest cell, at chemical potentials midway between those of the film's equilibria with its two neighbouring solids. In rev-vdW-DF2's tests of this slab with Cl, CO and an adatom, a finer k-mesh than the energies' moved an energy of adsorption by up to 0.03 eV (1.5%), a wider cell (where the site was the same) by 0.02 eV (1.1%), and more held layers by 0.04 eV (2.2%), where the percentages are of those energies' mean size. The film is taken to be this form of the crystal, though it may grow in another, or be amorphous.", "method": "Plane-wave PAW DFT in our DFT code. rev-vdW-DF2 made the structures and vibrations, from starts that learned potentials proposed, and r²SCAN+rVV10, optB88-vdW and RPBE are single points on those structures. optB88-vdW is close kin to rev-vdW-DF2, so their agreement shows little. RPBE has no dispersion, so it binds large fragments too weakly, to the slab and to each other. A star marks what is adsorbed. Energies are electronic, with no zero-point energy unless they say so. PET-MAD ran with D3 dispersion. The slab is Ru32Si32, with its lowest 32 atoms held, in a cell of 0.97 nm² by 22.5 Å, with a dipole correction. Its k-mesh is 2×2 shifted for structures and 3×3 for energies, which are extrapolated from a Gaussian smearing of 0.2 eV. Each energy had a search for lower electronic states. rev-vdW-DF2's also tested for a magnet, and the other methods have spin only where it found one. In a bond or a structure the slab's atoms are marked (s) and the layer's (l), and z is from the slab's highest atom under the layer alone. Atoms count as bonded within 1.22 times the sum of their covalent radii plus 0.1 Å, and hollows of different stacking aren't told apart. Wavenumbers are with the slab held still, so by the reduced mass the stretch of a bond to one of its atoms is too low, by up to about half where that atom is much the lighter. The layer is held still too, so the stretch of a heavy atom's bond to one of its light atoms can be several times too low. The layer's copies are spectators, and whatever the equation names is added to them. Every structure has that same count, which stay whole on the slab but are arranged anew, and its energy is taken against the layer alone, as its own search arranged it, which needn't be the lowest way. What is added can squeeze the spectators into the rest of a small cell, which can cost more than on a wide face at this coverage. Only a metal atom that is added, bare or in a complex, may bond to spectators, and not if one of its ligands is their like. Any other bond to one counts as another species, and so as another step. Whether such a layer would form, or last at a process's temperature, isn't tested here.", "the_layer_alone_in_rev-vdW-DF2": {"copies_by_their_bonds": {"C to 1 Ru (×2); C to 1 Si": 2}}, "known_errors": ["Against 9 binding energies of H, O and small molecules on Ru, Rh and Ir, derived from measurements, the mean absolute error was 0.33 eV (29% of the mean size) in rev-vdW-DF2, 0.49 (43%) in r²SCAN+rVV10, 0.33 (29%) in optB88-vdW and 0.29 (25%) in RPBE. In rev-vdW-DF2, all of them were too strong. RPBE's error is mostly that of NH₃ and two alkanes, which it binds too weakly or not at all. In rev-vdW-DF2, 7 differences between them of over 0.2 eV (0.61 on average) were 25% off, and 100% had the right sign. So rev-vdW-DF2 missed our pass mark (0.2 eV and 25%, with differences under 50% off and 85% right in sign). Trends between faces are barely tested. No measured case had a halogen, a precursor or a large ligand, or was on Mo or a compound.", "That check is of clean faces. Among spectators only two values were checked, water's binding among O on Ru and CO's barrier to burning among O on Rh (with 0.44 of a layer, against the measured 0.5), and the mean absolute error was 0.18 eV (20% of the mean size) in rev-vdW-DF2, 0.33 (37%) in r²SCAN+rVV10, 0.18 (21%) in optB88-vdW and 0.27 (30%) in RPBE. These are too few for a pass.", "A lower arrangement may exist. A fragment that is no step's reactant has seldom had such a start.", "Of 161 random states and tops on covered faces, a search twice as long from another seed found one lower by over 0.1 eV for 29 (18%), by 1.12 eV at most, and only a higher one for 25. It found one for 1 of the 2 that had none.", "In 14 random cases with no spin in the narrower cells, VASP's r²SCAN+rVV10 gave the saddles' heights over their two ends within 0.008 eV of this program's on average (1.0% of their mean size), and 0.04 eV at worst."], "search": "The learned potential PET-MAD relaxed 72 starts, and then 32 changes to the lowest. Some were set aside, as it bonded to a spectator (7 starts); it broke up (5 starts). Another learned potential relaxed the lowest again. DFT relaxed 3 of the proposed structures.", "reaction": "SiH4(g) + HI(g) → SiH2I* + 1.5 H2(g)", "its_energy_eV": {"covered": {"rev-vdW-DF2": -2.48, "r²SCAN+rVV10": -2.62, "optB88-vdW": -2.46, "RPBE": -1.39, "range": "1.23 eV, 55% of their mean size (0.16 eV without RPBE)", "signs": "agree"}, "clean": {"rev-vdW-DF2": -2.31, "r²SCAN+rVV10": -2.42, "optB88-vdW": -2.26, "RPBE": -1.42}}, "rise_from_the_clean_face_eV": {"rev-vdW-DF2": -0.17, "r²SCAN+rVV10": -0.2, "optB88-vdW": -0.2, "RPBE": 0.03, "range": "0.23 eV, 153% of their mean size (0.03 eV without RPBE)", "signs": "too near zero to tell"}, "in_rev-vdW-DF2": {"bonded": "Si to 1 Ru; I to 1 Ru", "bonded_on_the_clean_face": "Si to 1 Ru; I to 1 Ru", "bonds_to_the_slab_Å": {"Si1–Ru(s)": [2.34], "I4–Ru(s)": [2.79]}, "own_bonds_Å": {"Si1–H2": 1.5, "Si1–H3": 1.5, "Si1–I4": 2.68}, "bader_charge_e": 0.02, "bader_charges_e": {"Si1": 1.69, "H2": -0.65, "H3": -0.65, "I4": -0.36}, "work_function_eV": {"the_layer_alone": 4.26, "with_it": 4.27}, "wavenumbers_cm-1": "45 53 96 130 217 309 455 570 669 953 2071 2072", "to_the_nearest_spectators_Å": ["I4–H(l) 3.12", "I4–H(l) 3.13"], "structure_Å": "Si1 0.00 0.00 2.05; H2 -1.15 0.40 2.92; H3 0.75 -0.96 2.93; I4 1.53 2.15 2.48; Ru(s) -0.09 -0.13 -0.29; Ru(s) 1.62 2.28 -0.31; H(l) 4.02 0.27 2.26; H(l) -1.07 3.88 2.26"}, "run_times": ["a search for a fragment's layers with the learned potential PET-MAD (124 atoms): 1,858 s on 16 vCPUs (AMD EPYC).", "anneals by molecular dynamics, and relaxations with a learned potential, and not DFT (84 atoms): 142 s on one shared H100.", "relaxations with a learned potential, and not DFT, 2 runs (84 to 88 atoms): 1 to 2 s each on one shared H100.", "rev-vdW-DF2 relaxation of a slab in our DFT code, 7 runs (84 to 88 atoms): 88 to 179 s each on 16 vCPUs (AMD EPYC, Intel Xeon).", "rev-vdW-DF2 single point on a slab in our DFT code, with a search for lower electronic states, 4 runs (84 to 88 atoms): 29 to 270 s each on 16 vCPUs (AMD EPYC, Intel Xeon).", "a search for a fragment's poses with the learned potential PET-MAD (68 atoms): 140 s on 16 vCPUs (AMD EPYC).", "a search for a fragment's poses among spectators with the learned potential PET-MAD (88 atoms): 215 s on 16 vCPUs (AMD EPYC).", "r²SCAN+rVV10 single point on a slab in our DFT code, with a search for lower electronic states, 2 runs (84 to 88 atoms): 74 to 248 s each on 16 vCPUs (AMD EPYC, Intel Xeon).", "optB88-vdW single point on a slab in our DFT code, with a search for lower electronic states, 2 runs (84 to 88 atoms): 29 to 40 s each on 16 vCPUs (AMD EPYC).", "RPBE single point on a slab in our DFT code, with a search for lower electronic states, 2 runs (84 to 88 atoms): 22 to 23 s each on 16 vCPUs (AMD EPYC).", "rev-vdW-DF2 force constants of an adsorbate by finite differences in our DFT code (88 atoms): 271 s on 16 vCPUs (Intel Xeon)."]}